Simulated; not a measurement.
{"formula": "CsTbCdTe3", "space_group": "Cmcm", "property": "band gap under pressure", "method": {"name": "r²SCAN+rVV10, from cells of slightly less and more volume with the shape and atoms relaxed, at 0 K", "program": "our DFT code", "known_error": "In our tests of r²SCAN on nine mostly stiff crystals without moments, the gap's dE/d ln V was on average 1.0 eV from the measured one and its dE/dP 7 meV per GPa, though a soft crystal's error per GPa can be many times that; none of those tests used our PAW files with 4f in the core."}, "notes": ["With 4f held in the core, the band edges are those of the other electrons, and the real crystal may have a 4f level between them.", "The slopes leave out spin–orbit coupling, which can change them.", "The remaining notes are on the crystal's structure and ground state.", "Tb is calculated as trivalent, with its 4f electrons held in the core, so their moment and levels are left out. Its PAW file is pslibrary's, regenerated with an added f projector that was set by agreement with VASP.", "The gap in r²SCAN+rVV10 is typically 20 to 30% too narrow, by our tests.", "With spin–orbit coupling a gap in r²SCAN+rVV10 is usually too narrow, so it needn't be nearer the real one than the gap without.", "The ground state's values with spin–orbit coupling are our DFT code's without it, plus the changes that VASP finds in r²SCAN, since our DFT code can't add it with our PAW files that hold 4f electrons in the core."], "caution": "The crystal's structure or ground state is in some doubt; see the notes after the results.", "structure": {"cell": {"a": 4.502, "b": 16.719, "c": 11.79}, "sites": [["Cs", "4c", 0, 0.2516, 0.25], ["Tb", "4a", 0, 0, 0], ["Cd", "4c", 0, 0.541, 0.25], ["Te", "4c", 0, 0.9357, 0.25], ["Te", "8f", 0, 0.3748, 0.5459]], "relaxed_in": "r²SCAN+rVV10", "starting_structure": "a measured one from the Crystallography Open Database"}, "values": {"gap_slope_with_pressure_meV_per_GPa": -101, "gap_slope_with_log_volume_eV": 2.1, "least_direct_gap_slope_with_log_volume_eV": 1.02, "hydrostatic_bulk_modulus_GPa": 20.8}, "ground_state": {"method": "r²SCAN+rVV10", "program": "our DFT code", "energy_above_hull_meV_per_atom": 0, "band_gap_eV": 1.81, "band_gap_with_spin_orbit_eV": 1.56, "magnetic_order_without_4f_moments": "none"}, "notes_on_the_results": {"notes": ["With 2% less and more volume (steps of 0.02 in ln V), and the shape and atoms relaxed, the pressure changes by +0.43 and −0.40 GPa, which is a bulk modulus of 20.8 GPa. Each 1% of volume changes a by 0.21%, b by 0.58% and c by 0.21%.", "The r²SCAN+rVV10 gap changes by −44 meV when squeezed and by +40 meV when stretched, so dE/d ln V is 2.10 eV and dE/dP is −100.9 meV per GPa.", "The least direct gap changes by −22 meV when squeezed and by +19 meV when stretched, so its dE/d ln V is 1.02 eV and its dE/dP is −49.3 meV per GPa.", "The remaining notes are on the crystal's structure and ground state.", "The ground state's band edges weren't searched for again with spin–orbit coupling, so its gap with that may be too wide."]}, "run_times": {"this_property": ["Our DFT code, r²SCAN+rVV10 relaxation in a fixed cell, 6 runs (12 atoms, 120 k-points): from 11 s (1 step) to 26 s (4 steps) on 16 vCPUs (AMD EPYC), summing to 1.9 min.", "Our DFT code, r²SCAN+rVV10 single point with band energies (12 atoms, 24 k-points, bands at 54 k-points): 11 s on 16 vCPUs (AMD EPYC).", "Our DFT code, r²SCAN+rVV10 single point with band energies, 2 runs (12 atoms, 24 k-points, bands at 21 k-points): 22 to 23 s each on 4 vCPUs (AMD EPYC).", "Together these used 37 vCPU-minutes."]}}